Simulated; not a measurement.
{"material": "LuSi on 3C-SiC(001)", "family": "contacts to silicon carbide", "design": {"semiconductor": "3C-SiC", "face": "(001)", "contact": "LuSi"}, "name": "LuSi on 3C-SiC(001)", "semiconductor": "3C-SiC", "semiconductor_face": "(001)", "contact": "LuSi", "contact_structure": "CrB type", "contact_space_group": "Cmcm", "spin": "none, so any magnetic order is left out", "terminating_element": null, "segregated_element": null, "method": "Periodic cells of alternating semiconductor and contact, each with two interfaces and its own orientation of the contact, which takes the strain. The learned potential PET-MAD chose each cell's endings and arrangement. Our DFT code then relaxed all but the semiconductor's middle in r²SCAN (PAW, 480 eV). A barrier joins r²SCAN's Fermi level to the bulk's HSE06 band edges through the electrostatic potential in that middle, with spin–orbit coupling in the valence edge. It and the interface energy are means of the cell's two interfaces. The interface energy is against the bulk semiconductor and the strained contact, whose strain energy is the learned potential's, at the chemical potentials given, which are in the middle of any range that is left free, and against the pure element for any added atoms. That with no reservoir has each cell at the potentials that favour it least, of those that the two crystals allow. A relaxation has settled once its forces are under 0.12 eV/Å and the next step promises under 0.03 eV, or once they are under 0.35 eV/Å and two steps have gained under 0.03 eV.", "check_against_measurements": {"summary": "This method failed its comparison with measurements on such contacts. Against 8 published barriers of cleanly laid or reacted contacts on bare 6H-SiC, it was 0.39 eV off (root mean square), and 0.18 eV too high on average. Seven more, on oxygen-covered 3C-SiC, were 0.71 eV too low. Over all 15, the difference between two contacts was 0.51 eV off, which is worse than the 0.41 eV of predicting none, and had the right sign in only 12 of 23 pairs that differ by 0.2 eV or more. Most compounds, and interface energies, are unchecked. The calculated gaps are 0.11 to 0.14 eV under the measured ones in Hara's thesis (Kyoto University). So these values are this method's, and aren't known to be a real contact's.", "properties": {}}, "known_limit": "Where our DFT code holds a lanthanide's 4f shell in the core, it uses pslibrary's PAW files with an added f projector. That projector was set by agreement with VASP, so a repeat in VASP isn't wholly independent.", "notes": ["the 4f electrons of Lu are held in the core, as for a trivalent atom", "every interface is clean and at 0 K; the search lets the outer 3 to 4 Å of each crystal mix, which for a reactive metal can take up most or all of the contact, as that may be only 11 Å thick", "the search is short and can miss the lowest arrangement, and the barriers have no image lowering or band bending", "the k-mesh is shifted to leave out the zone's centre, so states at a band's very edge aren't sampled; a negative barrier means that the Fermi level lies in the band, and its size is rough", "VASP supplied the band edges' small steps from the k-mesh to the true extrema, and the spin–orbit shift"], "electron_barrier_eV": 0.53, "hole_barrier_eV": 1.69, "hse06_band_gap_eV": 2.22, "interface_energy_J_per_m2": 2.07, "interface_energy_with_no_reservoir_J_per_m2": 2.31, "values_are": "means over the cells", "cells_without_a_result": 0, "barrier_standard_error_eV": 0.16, "barrier_standard_error_is": "from the 0.27 eV by which such a contact's cells usually scatter", "chemical_potentials_against_the_elements_eV": {"Si": -0.36, "C": -0.36, "Lu": -1.39}, "cells": [{"contact_face": "(021)", "contact_strains_percent": [-1.1, -3.0], "area_angstrom2": 75.8, "formula": "C80Lu30Si113", "electron_barrier_eV": 0.54, "hole_barrier_eV": 1.68, "interface_energy_J_per_m2": 2.14, "rough_electron_barriers_at_the_semiconductors_upper_and_lower_faces_from_the_field_in_its_middle_eV": [0.72, 0.37], "k_mesh": [4, 4, 1], "largest_force_eV_per_angstrom": 0.102, "relaxation_settled": true, "thickest_mixed_layer_angstrom": 0.0, "contact_atoms": 54, "contact_atoms_over_3.6_angstrom_from_the_semiconductors": 39, "structure_from_the_learned_potential": {"lattice_angstrom": [[6.157, 6.157, 0.0], [-6.157, 6.157, 0.0], [0.044, -3.758, 38.793]], "species": ["Lu", "Lu", "Lu", "Lu", "Lu", "Lu", "Si", "Si", "Si", "Si", "Si", "Si", "Lu", "Lu", "Lu", "Lu", "Lu", "Lu", "Si", "Si", "Si", "Si", "Si", "Si", "Si", "Si", "Si", "C", "C", "C", "C", "C", "C", "C", "C", "Si", "Si", "Si", "Si", "Si", "Si", "Si", "Si", "C", "C", "C", "C", "C", "C", "C", "C", "Si", "Si", "Si", "Si", "Si", "Si", "Si", "Si", "C", "C", "C", "C", "C", "C", "C", "C", "Si", "Si", "Si", "Si", "Si", "Si", "Si", "Si", "C", "C", "C", "C", "C", "C", "C", "C", "Si", "Si", "Si", "Si", "Si", "Si", "Si", "Si", "C", "C", "C", "C", "C", "C", "C", "C", "Si", "Si", "Si", "Si", "Si", "Si", "Si", "Si", "C", "C", "C", "C", "C", "C", "C", "C", "Si", "Si", "Si", "Si", "Si", "Si", "Si", "Si", "C", "C", "C", "C", "C", "C", "C", "C", "Si", "Si", "Si", "Si", "Si", "Si", "Si", "Si", "C", "C", "C", "C", "C", "C", "C", "C", "Si", "Si", "Si", "Si", "Si", "Si", "Si", "Si", "C", "C", "C", "C", "C", "C", "C", "C", "Si", "Si", "Si", "Si", "Si", "Si", "Si", "Si", "C", "C", "C", "C", "C", "C", "C", "C", "Si", "Si", "Si", "Si", "Si", "Si", "Si", "Si", "Lu", "Lu", "Lu", "Lu", "Lu", "Lu", "Si", "Si", "Si", "Si", "Si", "Si", "Lu", "Lu", "Lu", "Lu", "Lu", "Lu", "Si", "Si", "Si", "Si", "Si", "Si", "Lu", "Lu", "Lu", "Lu", "Lu", "Lu", "Si", "Si", "Si", "Si", "Si", "Si"], "cartesian_positions_angstrom": [[0.553, 2.654, -18.07], [2.526, 8.811, -18.069], [-1.54, 8.834, -18.039], [-1.54, 5.452, -17.914], [0.526, 11.595, -17.866], [2.553, 5.439, -17.865], [4.619, 6.979, -16.731], [0.457, 7.056, -16.741], [-3.536, 7.058, -16.741], [-1.538, 3.222, -16.251], [0.487, 9.387, -16.134], [2.59, 3.231, -16.132], [0.528, 4.817, -15.0], [-3.605, 4.817, -15.0], [0.558, 1.429, -14.888], [2.52, 7.589, -14.89], [4.618, 4.757, -14.699], [-1.541, 7.639, -14.618], [-1.537, 3.119, -13.959], [2.871, 3.08, -12.594], [0.206, 9.238, -12.592], [2.823, 6.118, -12.542], [-5.904, 6.117, -12.542], [-3.324, 6.19, -12.538], [0.241, 6.193, -12.539], [0.283, 3.101, -12.416], [2.8, 9.258, -12.418], [0.02, 10.76, -11.449], [3.057, 4.603, -11.45], [-3.094, 7.718, -11.449], [0.014, 7.719, -11.448], [0.026, 1.522, -11.44], [3.049, 7.679, -11.44], [0.026, 4.655, -11.418], [-3.105, 4.654, -11.417], [-1.54, 10.77, -10.389], [4.617, 7.689, -10.391], [-1.54, 7.71, -10.384], [-1.539, 4.638, -10.375], [-4.61, 7.7, -10.317], [1.531, 7.699, -10.317], [1.547, 4.629, -10.309], [1.531, 10.786, -10.308], [-1.541, 3.081, -9.296], [4.617, 6.155, -9.291], [-1.541, 6.173, -9.282], [-1.541, 9.242, -9.285], [1.536, 9.24, -9.244], [1.54, 3.084, -9.244], [-4.62, 6.166, -9.24], [1.54, 6.165, -9.24], [-3.07, 3.081, -8.173], [-0.011, 3.082, -8.173], [6.146, 6.161, -8.168], [3.089, 6.162, -8.168], [-3.071, 6.162, -8.166], [-0.009, 6.162, -8.166], [-3.07, 9.24, -8.166], [-0.01, 9.239, -8.166], [-3.073, 4.62, -7.084], [-0.006, 4.62, -7.084], [-0.006, 10.778, -7.082], [3.085, 7.701, -7.084], [3.083, 4.622, -7.082], [-0.008, 1.544, -7.084], [-3.075, 7.701, -7.081], [-0.006, 7.701, -7.081], [-4.618, 4.62, -5.993], [1.539, 4.62, -5.992], [1.537, 1.541, -5.993], [1.54, 7.699, -5.993], [-1.539, 4.62, -5.986], [-1.54, 1.542, -5.986], [-1.54, 10.778, -5.984], [-1.54, 7.698, -5.985], [-1.54, 3.08, -4.9], [-1.54, 6.159, -4.9], [-4.618, 6.159, -4.905], [1.538, 3.08, -4.905], [1.539, 6.16, -4.905], [1.539, 9.237, -4.905], [-1.54, 9.237, -4.9], [4.618, 6.16, -4.9], [0.0, 0.0, -3.81], [0.0, 3.079, -3.81], [-3.079, 3.079, -3.81], [-3.079, 6.157, -3.81], [3.079, 3.079, -3.81], [3.079, 6.157, -3.81], [0.0, 6.157, -3.81], [0.0, 9.236, -3.81], [0.0, 1.539, -2.721], [0.0, 4.618, -2.721], [-3.079, 4.618, -2.721], [-3.079, 7.696, -2.721], [3.079, 4.618, -2.721], [3.079, 7.696, -2.721], [0.0, 7.696, -2.721], [0.0, 10.775, -2.721], [1.539, 10.775, -1.633], [1.539, 1.539, -1.633], [4.618, 7.696, -1.633], [-1.539, 4.618, -1.633], [-1.539, 7.696, -1.633], [4.618, 4.618, -1.633], [1.539, 4.618, -1.633], [1.539, 7.696, -1.633], [-4.618, 6.157, -0.544], [1.539, 3.079, -0.544], [-1.539, 3.079, -0.544], [-1.539, 6.157, -0.544], [-1.539, 9.236, -0.544], [4.618, 6.157, -0.544], [1.539, 6.157, -0.544], [1.539, 9.236, -0.544], [-3.079, 3.079, 0.544], [-3.079, 6.157, 0.544], [0.0, 0.0, 0.544], [0.0, 3.079, 0.544], [0.0, 6.157, 0.544], [0.0, 9.236, 0.544], [3.079, 3.079, 0.544], [3.079, 6.157, 0.544], [-3.079, 4.618, 1.633], [-3.079, 7.696, 1.633], [0.0, 1.539, 1.633], [0.0, 4.618, 1.633], [0.0, 7.696, 1.633], [0.0, 10.775, 1.633], [3.079, 4.618, 1.633], [3.079, 7.696, 1.633], [4.618, 7.696, 2.721], [-1.539, 4.618, 2.721], [-4.618, 4.618, 2.721], [1.539, 1.539, 2.721], [1.539, 4.618, 2.721], [1.539, 7.696, 2.721], [-1.539, 7.696, 2.721], [4.618, 4.618, 2.721], [-1.539, 3.079, 3.81], [-1.539, 6.157, 3.81], [-4.618, 6.157, 3.81], [1.539, 3.079, 3.81], [1.539, 6.157, 3.81], [1.539, 9.236, 3.81], [-1.539, 9.236, 3.81], [4.618, 6.157, 3.81], [0.002, -0.002, 4.899], [-0.002, 3.081, 4.905], [-3.076, 3.08, 4.905], [-3.079, 6.144, 4.9], [3.076, 3.083, 4.895], [3.077, 6.155, 4.9], [0.001, 6.145, 4.9], [0.003, 9.24, 4.896], [-3.083, 7.692, 5.962], [0.004, 7.691, 5.964], [-0.004, 1.537, 5.988], [3.082, 7.694, 5.99], [0.008, 10.779, 5.997], [3.072, 4.623, 5.997], [-0.005, 4.61, 6.015], [-3.072, 4.609, 6.016], [-1.54, 7.692, 7.026], [1.548, 1.541, 7.056], [1.53, 7.698, 7.059], [4.619, 4.619, 7.073], [-1.539, 1.536, 7.085], [1.537, 4.612, 7.107], [-4.614, 4.613, 7.109], [-1.538, 4.606, 7.13], [-1.538, 9.231, 8.088], [-1.54, 6.181, 8.151], [-4.604, 6.17, 8.161], [1.524, 6.167, 8.164], [1.558, 3.062, 8.173], [1.522, 9.219, 8.177], [4.618, 6.136, 8.188], [-1.538, 3.052, 8.217], [-0.062, 9.025, 9.25], [-3.016, 9.028, 9.251], [3.059, 6.35, 9.254], [0.021, 0.197, 9.254], [-0.02, 6.424, 9.257], [-3.062, 6.428, 9.258], [0.036, 2.831, 9.284], [3.05, 8.988, 9.285], [4.651, 4.699, 11.296], [0.66, 4.69, 11.5], [-1.506, 7.553, 11.519], [-3.637, 4.685, 11.524], [0.533, 1.406, 11.738], [2.64, 7.566, 11.749], [-1.492, 2.997, 12.808], [0.538, 9.11, 12.828], [2.621, 2.953, 12.838], [-1.488, 5.313, 13.365], [0.512, 11.437, 13.441], [2.655, 5.281, 13.443], [-3.546, 6.894, 14.557], [0.557, 6.896, 14.557], [4.663, 6.919, 14.586], [-1.497, 9.672, 14.74], [0.564, 3.53, 14.76], [2.602, 9.686, 14.761], [2.62, 5.126, 15.91], [0.545, 11.283, 15.909], [-1.495, 5.134, 15.883], [2.608, 7.462, 16.508], [0.562, 1.305, 16.507], [-1.494, 7.462, 16.505], [2.613, 2.904, 17.67], [0.554, 9.062, 17.669], [-1.494, 2.907, 17.647], [-3.543, 5.68, 17.811], [0.551, 5.68, 17.811], [4.661, 5.679, 17.837], [2.608, 7.278, 18.966], [0.559, 1.121, 18.966], [-1.496, 7.281, 18.976], [2.625, 9.613, 19.567], [0.543, 3.456, 19.567], [-1.494, 9.615, 19.599]]}, "structure_relaxed_in_r2scan": {"lattice_angstrom": [[6.157, 6.157, 0.0], [-6.157, 6.157, 0.0], [0.04, -3.774, 38.833]], "species": ["Lu", "Lu", "Lu", "Lu", "Lu", "Lu", "Si", "Si", "Si", "Si", "Si", "Si", "Lu", "Lu", "Lu", "Lu", "Lu", "Lu", "Si", "Si", "Si", "Si", "Si", "Si", "Si", "Si", "Si", "C", "C", "C", "C", "C", "C", "C", "C", "Si", "Si", "Si", "Si", "Si", "Si", "Si", "Si", "C", "C", "C", "C", "C", "C", "C", "C", "Si", "Si", "Si", "Si", "Si", "Si", "Si", "Si", "C", "C", "C", "C", "C", "C", "C", "C", "Si", "Si", "Si", "Si", "Si", "Si", "Si", "Si", "C", "C", "C", "C", "C", "C", "C", "C", "Si", "Si", "Si", "Si", "Si", "Si", "Si", "Si", "C", "C", "C", "C", "C", "C", "C", "C", "Si", "Si", "Si", "Si", "Si", "Si", "Si", "Si", "C", "C", "C", "C", "C", "C", "C", "C", "Si", "Si", "Si", "Si", "Si", "Si", "Si", "Si", "C", "C", "C", "C", "C", "C", "C", "C", "Si", "Si", "Si", "Si", "Si", "Si", "Si", "Si", "C", "C", "C", "C", "C", "C", "C", "C", "Si", "Si", "Si", "Si", "Si", "Si", "Si", "Si", "C", "C", "C", "C", "C", "C", "C", "C", "Si", "Si", "Si", "Si", "Si", "Si", "Si", "Si", "C", "C", "C", "C", "C", "C", "C", "C", "Si", "Si", "Si", "Si", "Si", "Si", "Si", "Si", "Lu", "Lu", "Lu", "Lu", "Lu", "Lu", "Si", "Si", "Si", "Si", "Si", "Si", "Lu", "Lu", "Lu", "Lu", "Lu", "Lu", "Si", "Si", "Si", "Si", "Si", "Si", "Lu", "Lu", "Lu", "Lu", "Lu", "Lu", "Si", "Si", "Si", "Si", "Si", "Si"], "cartesian_positions_angstrom": [[0.54, 2.648, -18.072], [2.538, 8.805, -18.072], [-1.539, 8.825, -18.042], [-1.539, 5.466, -17.95], [0.524, 11.61, -17.898], [2.554, 5.453, -17.898], [4.617, 6.972, -16.761], [0.463, 7.054, -16.733], [-3.543, 7.054, -16.735], [-1.54, 3.247, -16.256], [0.503, 9.394, -16.134], [2.574, 3.237, -16.135], [0.525, 4.8, -15.024], [-3.604, 4.8, -15.024], [0.524, 1.426, -14.928], [2.554, 7.583, -14.928], [4.618, 4.758, -14.674], [-1.539, 7.616, -14.587], [-1.54, 3.12, -13.97], [2.926, 3.088, -12.588], [0.151, 9.245, -12.588], [2.834, 6.101, -12.539], [-5.912, 6.101, -12.539], [-3.326, 6.191, -12.544], [0.246, 6.191, -12.543], [0.284, 3.097, -12.441], [2.794, 9.254, -12.44], [0.025, 10.754, -11.42], [3.053, 4.596, -11.42], [-3.099, 7.718, -11.438], [0.02, 7.718, -11.438], [0.032, 1.525, -11.438], [3.047, 7.682, -11.437], [0.032, 4.641, -11.412], [-3.112, 4.641, -11.412], [-1.54, 10.765, -10.377], [4.618, 7.691, -10.39], [-1.539, 7.709, -10.382], [-1.54, 4.628, -10.376], [-4.609, 7.696, -10.314], [1.53, 7.696, -10.314], [1.547, 4.623, -10.297], [1.531, 10.78, -10.297], [-1.539, 3.077, -9.285], [4.618, 6.156, -9.285], [-1.539, 6.166, -9.282], [-1.539, 9.236, -9.271], [1.542, 9.234, -9.229], [1.537, 3.077, -9.229], [-4.619, 6.163, -9.232], [1.54, 6.163, -9.232], [-3.068, 3.078, -8.167], [-0.01, 3.078, -8.167], [6.146, 6.161, -8.167], [3.09, 6.161, -8.168], [-3.068, 6.161, -8.167], [-0.011, 6.16, -8.167], [-3.07, 9.235, -8.164], [-0.008, 9.235, -8.164], [-3.071, 4.62, -7.081], [-0.008, 4.619, -7.08], [-0.006, 10.778, -7.08], [3.087, 7.698, -7.077], [3.085, 4.62, -7.08], [-0.009, 1.541, -7.077], [-3.072, 7.697, -7.076], [-0.005, 7.696, -7.076], [-4.618, 4.619, -5.994], [1.539, 4.619, -5.994], [1.539, 1.54, -5.992], [1.54, 7.697, -5.992], [-1.54, 4.62, -5.985], [-1.539, 1.54, -5.982], [-1.539, 10.776, -5.986], [-1.539, 7.697, -5.983], [-1.539, 3.08, -4.897], [-1.539, 6.158, -4.896], [-4.618, 6.158, -4.903], [1.539, 3.08, -4.903], [1.539, 6.157, -4.903], [1.539, 9.237, -4.903], [-1.539, 9.237, -4.898], [4.618, 6.156, -4.897], [0.0, 0.0, -3.81], [0.0, 3.079, -3.81], [-3.079, 3.079, -3.81], [-3.079, 6.157, -3.81], [3.079, 3.079, -3.81], [3.079, 6.157, -3.81], [0.0, 6.157, -3.81], [0.0, 9.236, -3.81], [0.0, 1.539, -2.721], [0.0, 4.618, -2.721], [-3.079, 4.618, -2.721], [-3.079, 7.696, -2.721], [3.079, 4.618, -2.721], [3.079, 7.696, -2.721], [0.0, 7.696, -2.721], [0.0, 10.775, -2.721], [1.539, 10.775, -1.633], [1.539, 1.539, -1.633], [4.618, 7.696, -1.633], [-1.539, 4.618, -1.633], [-1.539, 7.696, -1.633], [4.618, 4.618, -1.633], [1.539, 4.618, -1.633], [1.539, 7.696, -1.633], [-4.618, 6.157, -0.544], [1.539, 3.079, -0.544], [-1.539, 3.079, -0.544], [-1.539, 6.157, -0.544], [-1.539, 9.236, -0.544], [4.618, 6.157, -0.544], [1.539, 6.157, -0.544], [1.539, 9.236, -0.544], [-3.079, 3.079, 0.544], [-3.079, 6.157, 0.544], [0.0, 0.0, 0.544], [0.0, 3.079, 0.544], [0.0, 6.157, 0.544], [0.0, 9.236, 0.544], [3.079, 3.079, 0.544], [3.079, 6.157, 0.544], [-3.079, 4.618, 1.633], [-3.079, 7.696, 1.633], [0.0, 1.539, 1.633], [0.0, 4.618, 1.633], [0.0, 7.696, 1.633], [0.0, 10.775, 1.633], [3.079, 4.618, 1.633], [3.079, 7.696, 1.633], [4.618, 7.696, 2.721], [-1.539, 4.618, 2.721], [-4.618, 4.618, 2.721], [1.539, 1.539, 2.721], [1.539, 4.618, 2.721], [1.539, 7.696, 2.721], [-1.539, 7.696, 2.721], [4.618, 4.618, 2.721], [-1.539, 3.079, 3.81], [-1.539, 6.157, 3.81], [-4.618, 6.157, 3.81], [1.539, 3.079, 3.81], [1.539, 6.157, 3.81], [1.539, 9.236, 3.81], [-1.539, 9.236, 3.81], [4.618, 6.157, 3.81], [0.004, -0.0, 4.901], [-0.001, 3.084, 4.905], [-3.077, 3.084, 4.906], [-3.081, 6.142, 4.901], [3.076, 3.084, 4.896], [3.075, 6.158, 4.9], [0.003, 6.142, 4.9], [0.004, 9.241, 4.896], [-3.088, 7.688, 5.954], [0.011, 7.689, 5.954], [-0.001, 1.544, 5.985], [3.082, 7.702, 5.986], [0.013, 10.782, 5.992], [3.069, 4.626, 5.991], [-0.0, 4.609, 6.018], [-3.076, 4.609, 6.019], [-1.538, 7.687, 7.006], [1.549, 1.544, 7.057], [1.532, 7.701, 7.058], [4.62, 4.62, 7.061], [-1.538, 1.542, 7.077], [1.544, 4.613, 7.116], [-4.62, 4.613, 7.119], [-1.538, 4.606, 7.13], [-1.535, 9.221, 8.048], [-1.537, 6.19, 8.143], [-4.614, 6.181, 8.164], [1.54, 6.179, 8.162], [1.574, 3.06, 8.188], [1.51, 9.216, 8.194], [4.62, 6.147, 8.17], [-1.536, 3.05, 8.22], [-0.095, 9.032, 9.242], [-2.978, 9.029, 9.235], [3.072, 6.327, 9.262], [0.011, 0.171, 9.263], [-0.006, 6.372, 9.26], [-3.068, 6.379, 9.262], [0.043, 2.878, 9.298], [3.046, 9.031, 9.297], [4.633, 4.709, 11.272], [0.56, 4.705, 11.558], [-1.514, 7.576, 11.433], [-3.556, 4.697, 11.565], [0.485, 1.428, 11.725], [2.663, 7.591, 11.735], [-1.501, 3.012, 12.816], [0.562, 9.11, 12.791], [2.584, 2.951, 12.801], [-1.501, 5.377, 13.4], [0.52, 11.433, 13.426], [2.63, 5.276, 13.434], [-3.563, 6.886, 14.58], [0.559, 6.887, 14.578], [4.656, 6.892, 14.593], [-1.502, 9.657, 14.716], [0.548, 3.54, 14.759], [2.606, 9.698, 14.757], [2.626, 5.114, 15.933], [0.53, 11.27, 15.93], [-1.5, 5.129, 15.928], [2.606, 7.447, 16.511], [0.551, 1.29, 16.512], [-1.501, 7.464, 16.52], [2.6, 2.882, 17.708], [0.557, 9.038, 17.707], [-1.5, 2.886, 17.683], [-3.555, 5.688, 17.804], [0.556, 5.688, 17.806], [4.658, 5.686, 17.837], [2.607, 7.274, 18.983], [0.552, 1.117, 18.984], [-1.5, 7.262, 18.994], [2.622, 9.608, 19.579], [0.535, 3.451, 19.578], [-1.5, 9.595, 19.603]]}}, {"contact_face": "(021)", "contact_strains_percent": [4.9, 2.8], "area_angstrom2": 56.9, "formula": "C54Lu16Si76", "electron_barrier_eV": 0.58, "hole_barrier_eV": 1.64, "interface_energy_J_per_m2": 1.73, "k_mesh": [4, 4, 1], "largest_force_eV_per_angstrom": 0.091, "relaxation_settled": true, "thickest_mixed_layer_angstrom": 0.0, "contact_atoms": 33, "contact_atoms_over_3.6_angstrom_from_the_semiconductors": 20, "structure_from_the_learned_potential": {"lattice_angstrom": [[3.079, 6.157, 0.0], [-6.157, 6.157, 0.0], [-1.755, 4.378, 33.696]], "species": ["Si", "Si", "Si", "Si", "Lu", "Lu", "Lu", "Lu", "Si", "Si", "Si", "Si", "Si", "Si", "Si", "Si", "C", "C", "C", "C", "C", "C", "Si", "Si", "Si", "Si", "Si", "Si", "C", "C", "C", "C", "C", "C", "Si", "Si", "Si", "Si", "Si", "Si", "C", "C", "C", "C", "C", "C", "Si", "Si", "Si", "Si", "Si", "Si", "C", "C", "C", "C", "C", "C", "Si", "Si", "Si", "Si", "Si", "Si", "C", "C", "C", "C", "C", "C", "Si", "Si", "Si", "Si", "Si", "Si", "C", "C", "C", "C", "C", "C", "Si", "Si", "Si", "Si", "Si", "Si", "C", "C", "C", "C", "C", "C", "Si", "Si", "Si", "Si", "Si", "Si", "C", "C", "C", "C", "C", "C", "Si", "Si", "Si", "Si", "Si", "Si", "C", "C", "C", "C", "C", "C", "Si", "Si", "Si", "Si", "Si", "Si", "Si", "Si", "Lu", "Lu", "Lu", "Lu", "Si", "Si", "Si", "Si", "Lu", "Lu", "Lu", "Lu", "Si", "Si", "Si", "Si", "Lu", "Lu", "Lu", "Lu"], "cartesian_positions_angstrom": [[-1.348, 6.294, -14.704], [-4.427, 9.373, -14.704], [-3.14, 4.544, -14.242], [-0.061, 1.466, -14.242], [0.271, 8.013, -12.995], [-2.808, 11.092, -12.995], [-3.302, 7.373, -12.89], [-0.224, 4.294, -12.89], [-3.087, 4.572, -11.921], [-0.009, 1.494, -11.921], [-1.521, 7.7, -10.468], [1.558, 4.622, -10.469], [1.311, 7.703, -10.32], [-1.768, 10.782, -10.32], [-4.407, 7.701, -10.306], [-1.329, 4.622, -10.306], [-1.552, 9.23, -9.278], [1.527, 6.152, -9.278], [-1.527, 6.175, -9.272], [-4.606, 9.253, -9.272], [-1.541, 3.082, -9.242], [-4.62, 6.16, -9.242], [-3.067, 6.153, -8.175], [-0.013, 9.249, -8.176], [3.066, 6.17, -8.175], [0.011, 3.075, -8.175], [-3.077, 9.24, -8.164], [0.002, 6.161, -8.164], [-3.078, 10.784, -7.084], [-0.0, 7.706, -7.084], [-3.08, 7.696, -7.084], [-3.079, 4.622, -7.084], [-0.0, 1.543, -7.083], [-0.002, 4.617, -7.083], [-1.54, 7.698, -5.99], [-4.618, 4.624, -5.989], [-1.539, 4.617, -5.989], [1.539, 4.62, -5.99], [-1.54, 1.545, -5.99], [-4.617, 7.696, -5.99], [-1.54, 3.08, -4.9], [-1.539, 6.158, -4.902], [-1.54, 9.238, -4.903], [-4.618, 6.16, -4.9], [1.539, 3.08, -4.902], [1.539, 6.16, -4.903], [3.079, 6.157, -3.81], [0.0, 3.079, -3.81], [0.0, 6.157, -3.81], [0.0, 9.236, -3.81], [-3.079, 6.157, -3.81], [-3.079, 9.236, -3.81], [0.0, 1.539, -2.721], [0.0, 4.618, -2.721], [0.0, 7.696, -2.721], [-3.079, 4.618, -2.721], [-3.079, 7.696, -2.721], [-3.079, 10.775, -2.721], [-1.539, 10.775, -1.633], [-4.618, 7.696, -1.633], [1.539, 4.618, -1.633], [1.539, 7.696, -1.633], [-1.539, 4.618, -1.633], [-1.539, 7.696, -1.633], [-4.618, 6.157, -0.544], [1.539, 3.079, -0.544], [1.539, 6.157, -0.544], [-1.539, 3.079, -0.544], [-1.539, 6.157, -0.544], [-1.539, 9.236, -0.544], [0.0, 9.236, 0.544], [-3.079, 6.157, 0.544], [-3.079, 9.236, 0.544], [3.079, 6.157, 0.544], [0.0, 3.079, 0.544], [0.0, 6.157, 0.544], [-3.079, 4.618, 1.633], [-3.079, 7.696, 1.633], [-3.079, 10.775, 1.633], [0.0, 1.539, 1.633], [0.0, 4.618, 1.633], [0.0, 7.696, 1.633], [1.539, 7.696, 2.721], [-1.539, 4.618, 2.721], [-1.539, 7.696, 2.721], [-1.539, 10.775, 2.721], [-4.618, 7.696, 2.721], [1.539, 4.618, 2.721], [-1.539, 3.079, 3.81], [-1.539, 6.157, 3.81], [-1.539, 9.236, 3.81], [-4.618, 6.157, 3.81], [1.539, 3.079, 3.81], [1.539, 6.157, 3.81], [3.079, 6.155, 4.898], [0.003, 3.076, 4.898], [-0.003, 6.155, 4.898], [0.001, 9.233, 4.898], [-3.076, 6.155, 4.898], [-3.081, 9.234, 4.898], [-3.08, 7.694, 5.991], [0.006, 1.537, 5.991], [-0.001, 4.616, 5.991], [-3.074, 4.616, 5.991], [-0.004, 7.694, 5.992], [-3.082, 10.772, 5.992], [-1.537, 1.533, 7.073], [-4.616, 4.611, 7.074], [-1.549, 7.704, 7.084], [1.53, 4.627, 7.083], [-1.531, 4.602, 7.084], [-4.61, 7.681, 7.085], [-1.538, 6.154, 8.152], [1.541, 3.077, 8.151], [-1.551, 3.061, 8.183], [-4.63, 6.14, 8.182], [1.549, 6.164, 8.187], [-1.53, 9.242, 8.186], [0.001, 2.87, 9.215], [-3.078, 5.949, 9.215], [-3.08, 9.464, 9.227], [-0.002, 6.386, 9.227], [-3.08, 12.279, 9.375], [-0.002, 9.201, 9.375], [0.063, 4.628, 10.826], [-3.016, 7.707, 10.826], [0.344, 1.761, 11.798], [-2.735, 4.84, 11.798], [-3.379, 10.5, 11.914], [-0.3, 7.422, 11.914], [-2.987, 7.754, 13.152], [0.092, 4.676, 13.152], [-4.737, 5.964, 13.616], [-1.658, 2.886, 13.616], [-1.277, 9.442, 14.711], [1.802, 6.363, 14.711], [1.188, 2.681, 14.968], [-1.891, 5.76, 14.968], [-4.604, 6.116, 16.054], [-1.526, 3.037, 16.054], [-3.256, 10.542, 16.554], [-0.177, 7.464, 16.554], [-2.899, 7.828, 17.639], [0.179, 4.75, 17.639], [-0.425, 1.056, 17.899], [-3.504, 4.134, 17.899]]}, "structure_relaxed_in_r2scan": {"lattice_angstrom": [[3.079, 6.157, 0.0], [-6.157, 6.157, 0.0], [-1.763, 4.405, 33.687]], "species": ["Si", "Si", "Si", "Si", "Lu", "Lu", "Lu", "Lu", "Si", "Si", "Si", "Si", "Si", "Si", "Si", "Si", "C", "C", "C", "C", "C", "C", "Si", "Si", "Si", "Si", "Si", "Si", "C", "C", "C", "C", "C", "C", "Si", "Si", "Si", "Si", "Si", "Si", "C", "C", "C", "C", "C", "C", "Si", "Si", "Si", "Si", "Si", "Si", "C", "C", "C", "C", "C", "C", "Si", "Si", "Si", "Si", "Si", "Si", "C", "C", "C", "C", "C", "C", "Si", "Si", "Si", "Si", "Si", "Si", "C", "C", "C", "C", "C", "C", "Si", "Si", "Si", "Si", "Si", "Si", "C", "C", "C", "C", "C", "C", "Si", "Si", "Si", "Si", "Si", "Si", "C", "C", "C", "C", "C", "C", "Si", "Si", "Si", "Si", "Si", "Si", "C", "C", "C", "C", "C", "C", "Si", "Si", "Si", "Si", "Si", "Si", "Si", "Si", "Lu", "Lu", "Lu", "Lu", "Si", "Si", "Si", "Si", "Lu", "Lu", "Lu", "Lu", "Si", "Si", "Si", "Si", "Lu", "Lu", "Lu", "Lu"], "cartesian_positions_angstrom": [[-1.35, 6.25, -14.681], [-4.429, 9.329, -14.681], [-3.149, 4.514, -14.25], [-0.07, 1.435, -14.25], [0.271, 7.982, -12.99], [-2.808, 11.061, -12.99], [-3.321, 7.334, -12.883], [-0.242, 4.256, -12.883], [-3.079, 4.501, -11.918], [-0.001, 1.422, -11.918], [-1.516, 7.708, -10.458], [1.562, 4.63, -10.458], [1.342, 7.712, -10.316], [-1.737, 10.79, -10.316], [-4.441, 7.707, -10.296], [-1.362, 4.628, -10.296], [-1.549, 9.23, -9.276], [1.529, 6.151, -9.276], [-1.529, 6.186, -9.269], [-4.607, 9.264, -9.269], [-1.539, 3.084, -9.232], [-4.617, 6.163, -9.232], [-3.066, 6.154, -8.168], [-0.013, 9.252, -8.17], [3.065, 6.174, -8.169], [0.012, 3.075, -8.168], [-3.076, 9.242, -8.164], [0.002, 6.163, -8.163], [-3.079, 10.784, -7.08], [-0.0, 7.706, -7.081], [-3.078, 7.698, -7.08], [-3.078, 4.623, -7.076], [0.001, 1.544, -7.076], [0.0, 4.62, -7.08], [-1.539, 7.7, -5.99], [-4.62, 4.625, -5.988], [-1.537, 4.618, -5.988], [1.539, 4.621, -5.989], [-1.541, 1.546, -5.988], [-4.616, 7.696, -5.988], [-1.539, 3.081, -4.897], [-1.539, 6.159, -4.9], [-1.539, 9.239, -4.901], [-4.618, 6.16, -4.897], [1.539, 3.08, -4.9], [1.539, 6.16, -4.901], [3.079, 6.157, -3.81], [0.0, 3.079, -3.81], [0.0, 6.157, -3.81], [0.0, 9.236, -3.81], [-3.079, 6.157, -3.81], [-3.079, 9.236, -3.81], [0.0, 1.539, -2.721], [0.0, 4.618, -2.721], [0.0, 7.696, -2.721], [-3.079, 4.618, -2.721], [-3.079, 7.696, -2.721], [-3.079, 10.775, -2.721], [-1.539, 10.775, -1.633], [-4.618, 7.696, -1.633], [1.539, 4.618, -1.633], [1.539, 7.696, -1.633], [-1.539, 4.618, -1.633], [-1.539, 7.696, -1.633], [-4.618, 6.157, -0.544], [1.539, 3.079, -0.544], [1.539, 6.157, -0.544], [-1.539, 3.079, -0.544], [-1.539, 6.157, -0.544], [-1.539, 9.236, -0.544], [0.0, 9.236, 0.544], [-3.079, 6.157, 0.544], [-3.079, 9.236, 0.544], [3.079, 6.157, 0.544], [0.0, 3.079, 0.544], [0.0, 6.157, 0.544], [-3.079, 4.618, 1.633], [-3.079, 7.696, 1.633], [-3.079, 10.775, 1.633], [0.0, 1.539, 1.633], [0.0, 4.618, 1.633], [0.0, 7.696, 1.633], [1.539, 7.696, 2.721], [-1.539, 4.618, 2.721], [-1.539, 7.696, 2.721], [-1.539, 10.775, 2.721], [-4.618, 7.696, 2.721], [1.539, 4.618, 2.721], [-1.539, 3.079, 3.81], [-1.539, 6.157, 3.81], [-1.539, 9.236, 3.81], [-4.618, 6.157, 3.81], [1.539, 3.079, 3.81], [1.539, 6.157, 3.81], [3.078, 6.156, 4.9], [0.002, 3.076, 4.9], [-0.004, 6.158, 4.9], [-0.001, 9.234, 4.9], [-3.077, 6.154, 4.9], [-3.082, 9.237, 4.9], [-3.08, 7.694, 5.987], [0.0, 1.537, 5.991], [-0.001, 4.616, 5.987], [-3.078, 4.615, 5.991], [-0.006, 7.696, 5.992], [-3.085, 10.774, 5.992], [-1.543, 1.535, 7.076], [-4.621, 4.614, 7.076], [-1.553, 7.709, 7.083], [1.526, 4.63, 7.083], [-1.532, 4.602, 7.079], [-4.611, 7.68, 7.08], [-1.542, 6.153, 8.141], [1.537, 3.074, 8.141], [-1.564, 3.066, 8.181], [-4.643, 6.144, 8.181], [1.547, 6.166, 8.19], [-1.531, 9.244, 8.19], [-0.005, 2.877, 9.204], [-3.083, 5.955, 9.204], [-3.095, 9.437, 9.231], [-0.016, 6.359, 9.231], [-3.088, 12.301, 9.377], [-0.01, 9.222, 9.377], [0.151, 4.609, 10.819], [-2.928, 7.688, 10.819], [0.375, 1.8, 11.781], [-2.704, 4.879, 11.781], [-3.337, 10.507, 11.875], [-0.258, 7.428, 11.875], [-2.959, 7.762, 13.144], [0.12, 4.684, 13.144], [-4.701, 5.975, 13.593], [-1.622, 2.896, 13.593], [-1.266, 9.464, 14.736], [1.813, 6.385, 14.736], [1.186, 2.666, 14.97], [-1.892, 5.744, 14.97], [-4.617, 6.117, 16.039], [-1.538, 3.038, 16.039], [-3.26, 10.557, 16.554], [-0.182, 7.478, 16.554], [-2.9, 7.862, 17.623], [0.179, 4.784, 17.623], [-0.426, 1.044, 17.868], [-3.505, 4.123, 17.868]]}}, {"contact_face": "(010)", "contact_strains_percent": [3.8, -6.2], "area_angstrom2": 75.8, "formula": "C72Lu30Si110", "electron_barrier_eV": 0.48, "hole_barrier_eV": 1.74, "interface_energy_J_per_m2": 2.35, "k_mesh": [4, 4, 1], "largest_force_eV_per_angstrom": 0.061, "relaxation_settled": true, "thickest_mixed_layer_angstrom": 0.0, "contact_atoms": 60, "contact_atoms_over_3.6_angstrom_from_the_semiconductors": 40, "structure_from_the_learned_potential": {"lattice_angstrom": [[6.157, 6.157, 0.0], [-6.157, 6.157, 0.0], [-1.546, -1.665, 37.309]], "species": ["Lu", "Lu", "Lu", "Lu", "Lu", "Lu", "Lu", "Lu", "Lu", "Lu", "Si", "Si", "Si", "Si", "Si", "Si", "Si", "Si", "Si", "Si", "Si", "Si", "Si", "C", "C", "C", "C", "C", "C", "C", "C", "Si", "Si", "Si", "Si", "Si", "Si", "Si", "Si", "C", "C", "C", "C", "C", "C", "C", "C", "Si", "Si", "Si", "Si", "Si", "Si", "Si", "Si", "C", "C", "C", "C", "C", "C", "C", "C", "Si", "Si", "Si", "Si", "Si", "Si", "Si", "Si", "C", "C", "C", "C", "C", "C", "C", "C", "Si", "Si", "Si", "Si", "Si", "Si", "Si", "Si", "C", "C", "C", "C", "C", "C", "C", "C", "Si", "Si", "Si", "Si", "Si", "Si", "Si", "Si", "C", "C", "C", "C", "C", "C", "C", "C", "Si", "Si", "Si", "Si", "Si", "Si", "Si", "Si", "C", "C", "C", "C", "C", "C", "C", "C", "Si", "Si", "Si", "Si", "Si", "Si", "Si", "Si", "C", "C", "C", "C", "C", "C", "C", "C", "Si", "Si", "Si", "Si", "Si", "Si", "Si", "Si", "C", "C", "C", "C", "C", "C", "C", "C", "Si", "Si", "Si", "Si", "Si", "Si", "Si", "Si", "Si", "Si", "Si", "Si", "Si", "Lu", "Lu", "Lu", "Lu", "Lu", "Lu", "Lu", "Lu", "Lu", "Lu", "Si", "Si", "Si", "Si", "Si", "Si", "Si", "Si", "Si", "Si", "Lu", "Lu", "Lu", "Lu", "Lu", "Lu", "Lu", "Lu", "Lu", "Lu", "Si", "Si", "Si", "Si", "Si", "Si", "Si", "Si", "Si", "Si"], "cartesian_positions_angstrom": [[1.585, 1.602, -15.214], [-2.107, 2.838, -15.182], [-0.875, 6.545, -15.132], [2.821, 5.286, -15.12], [0.352, 10.23, -15.107], [5.235, 6.522, -12.948], [-2.15, 8.926, -12.928], [1.664, 7.764, -12.916], [0.324, 4.162, -12.9], [-3.3, 5.253, -12.864], [1.473, 1.597, -12.575], [-1.996, 2.809, -12.45], [-0.848, 6.637, -12.318], [0.319, 10.284, -12.172], [2.826, 5.164, -12.148], [-1.51, 10.757, -10.491], [-1.533, 4.617, -10.435], [4.121, 7.771, -10.344], [-4.226, 7.703, -10.328], [1.321, 4.661, -10.316], [-4.389, 4.592, -10.312], [-1.8, 7.621, -10.276], [1.719, 7.704, -10.206], [4.618, 6.162, -9.393], [-1.52, 9.247, -9.322], [1.563, 3.091, -9.28], [-4.596, 6.158, -9.275], [-1.568, 3.089, -9.258], [-1.546, 6.116, -9.211], [1.494, 6.14, -9.187], [1.56, 9.27, -9.178], [-0.004, 0.023, -8.242], [-0.008, 3.064, -8.206], [3.077, 6.142, -8.189], [3.092, 3.1, -8.183], [-0.004, 9.259, -8.18], [-3.076, 6.139, -8.133], [-0.028, 6.156, -8.129], [-3.063, 3.097, -8.116], [-0.016, 10.806, -7.111], [-0.004, 1.534, -7.113], [-3.075, 7.71, -7.09], [3.096, 4.62, -7.087], [3.094, 7.68, -7.084], [-0.014, 7.718, -7.079], [-0.005, 4.598, -7.078], [-3.08, 4.624, -7.033], [1.534, 1.542, -6.003], [1.541, 4.613, -5.996], [1.539, 7.696, -5.994], [-1.53, 1.533, -5.992], [-1.534, 10.785, -5.99], [1.523, 10.784, -5.987], [-1.542, 7.707, -5.983], [-1.533, 4.614, -5.97], [-1.537, 3.071, -4.897], [-1.537, 6.163, -4.898], [-4.622, 6.165, -4.903], [1.54, 3.076, -4.906], [1.539, 6.156, -4.907], [1.535, 9.238, -4.906], [-1.539, 9.244, -4.9], [4.62, 6.158, -4.898], [0.0, 0.0, -3.81], [0.0, 3.079, -3.81], [-3.079, 3.079, -3.81], [-3.079, 6.157, -3.81], [3.079, 3.079, -3.81], [3.079, 6.157, -3.81], [0.0, 6.157, -3.81], [0.0, 9.236, -3.81], [0.0, 1.539, -2.721], [0.0, 4.618, -2.721], [-3.079, 4.618, -2.721], [-3.079, 7.696, -2.721], [3.079, 4.618, -2.721], [3.079, 7.696, -2.721], [0.0, 7.696, -2.721], [0.0, 10.775, -2.721], [1.539, 10.775, -1.633], [1.539, 1.539, -1.633], [4.618, 7.696, -1.633], [-1.539, 4.618, -1.633], [-1.539, 7.696, -1.633], [4.618, 4.618, -1.633], [1.539, 4.618, -1.633], [1.539, 7.696, -1.633], [-4.618, 6.157, -0.544], [1.539, 3.079, -0.544], [-1.539, 3.079, -0.544], [-1.539, 6.157, -0.544], [-1.539, 9.236, -0.544], [4.618, 6.157, -0.544], [1.539, 6.157, -0.544], [1.539, 9.236, -0.544], [-3.079, 3.079, 0.544], [-3.079, 6.157, 0.544], [0.0, 0.0, 0.544], [0.0, 3.079, 0.544], [0.0, 6.157, 0.544], [0.0, 9.236, 0.544], [3.079, 3.079, 0.544], [3.079, 6.157, 0.544], [-3.079, 4.618, 1.633], [-3.079, 7.696, 1.633], [0.0, 1.539, 1.633], [0.0, 4.618, 1.633], [0.0, 7.696, 1.633], [0.0, 10.775, 1.633], [3.079, 4.618, 1.633], [3.079, 7.696, 1.633], [4.618, 7.696, 2.721], [-1.539, 4.618, 2.721], [-4.618, 4.618, 2.721], [1.539, 1.539, 2.721], [1.539, 4.618, 2.721], [1.539, 7.696, 2.721], [-1.539, 7.696, 2.721], [4.618, 4.618, 2.721], [-1.539, 3.079, 3.81], [-1.539, 6.157, 3.81], [-4.618, 6.157, 3.81], [1.539, 3.079, 3.81], [1.539, 6.157, 3.81], [1.539, 9.236, 3.81], [-1.539, 9.236, 3.81], [4.618, 6.157, 3.81], [-0.001, -0.003, 4.901], [0.006, 3.08, 4.894], [-3.083, 3.071, 4.884], [-3.073, 6.169, 4.895], [3.084, 3.072, 4.899], [3.075, 6.153, 4.903], [0.001, 6.159, 4.909], [-0.006, 9.224, 4.901], [-3.077, 4.618, 5.944], [0.018, 1.548, 5.986], [3.055, 7.698, 5.987], [-0.018, 10.757, 5.991], [3.078, 4.599, 5.995], [0.008, 4.612, 6.0], [-0.008, 7.696, 6.019], [-3.051, 7.709, 6.018], [1.554, 10.755, 7.026], [-1.543, 1.561, 7.037], [-1.563, 4.612, 7.044], [-4.598, 7.696, 7.087], [1.557, 4.6, 7.091], [4.6, 4.613, 7.098], [1.52, 7.698, 7.115], [-1.519, 7.695, 7.15], [-4.59, 6.133, 8.088], [4.597, 6.196, 8.095], [-1.584, 3.079, 8.118], [1.546, 9.259, 8.167], [-1.544, 6.132, 8.186], [1.549, 6.128, 8.19], [1.546, 3.054, 8.229], [-1.538, 9.229, 8.302], [0.002, 12.128, 9.117], [-0.079, 3.33, 9.183], [-3.11, 5.921, 9.219], [3.117, 6.369, 9.224], [0.004, 5.756, 9.235], [0.071, 9.73, 9.253], [3.074, 9.225, 9.34], [-3.102, 9.204, 9.399], [3.61, 4.861, 11.053], [-3.588, 7.362, 11.083], [-1.073, 2.376, 11.223], [1.254, 9.676, 11.358], [0.041, 6.21, 11.484], [-2.458, 4.826, 11.777], [2.608, 7.362, 11.809], [1.217, 3.678, 11.834], [0.051, 12.172, 11.828], [-1.19, 8.607, 11.852], [-3.645, 7.34, 14.016], [3.729, 4.869, 14.029], [-1.171, 2.412, 14.04], [1.276, 9.796, 14.09], [0.043, 6.104, 14.121], [-1.204, 8.576, 14.769], [0.047, 12.259, 14.76], [2.529, 7.334, 14.774], [1.286, 3.636, 14.76], [-2.428, 4.875, 14.768], [-1.818, 6.72, 16.316], [-0.582, 10.415, 16.31], [1.906, 5.487, 16.318], [0.667, 1.791, 16.296], [3.13, 9.181, 16.31], [-3.038, 9.179, 17.022], [4.364, 6.721, 17.016], [0.657, 7.95, 17.018], [-0.565, 4.254, 17.018], [-4.27, 5.484, 17.018], [-1.808, 6.717, 19.205], [-0.578, 10.408, 19.198], [1.889, 5.484, 19.202], [0.662, 1.794, 19.196], [3.12, 9.182, 19.197], [-3.037, 9.177, 19.918], [4.349, 6.72, 19.89], [0.65, 7.951, 19.91], [-0.572, 4.255, 19.913], [-4.263, 5.481, 19.899], [-3.646, 7.334, 21.46], [3.725, 4.852, 21.449], [0.04, 6.101, 21.455], [-1.188, 2.424, 21.44], [1.269, 9.785, 21.45]]}, "structure_relaxed_in_r2scan": {"lattice_angstrom": [[6.157, 6.157, 0.0], [-6.157, 6.157, 0.0], [-1.545, -1.64, 37.357]], "species": ["Lu", "Lu", "Lu", "Lu", "Lu", "Lu", "Lu", "Lu", "Lu", "Lu", "Si", "Si", "Si", "Si", "Si", "Si", "Si", "Si", "Si", "Si", "Si", "Si", "Si", "C", "C", "C", "C", "C", "C", "C", "C", "Si", "Si", "Si", "Si", "Si", "Si", "Si", "Si", "C", "C", "C", "C", "C", "C", "C", "C", "Si", "Si", "Si", "Si", "Si", "Si", "Si", "Si", "C", "C", "C", "C", "C", "C", "C", "C", "Si", "Si", "Si", "Si", "Si", "Si", "Si", "Si", "C", "C", "C", "C", "C", "C", "C", "C", "Si", "Si", "Si", "Si", "Si", "Si", "Si", "Si", "C", "C", "C", "C", "C", "C", "C", "C", "Si", "Si", "Si", "Si", "Si", "Si", "Si", "Si", "C", "C", "C", "C", "C", "C", "C", "C", "Si", "Si", "Si", "Si", "Si", "Si", "Si", "Si", "C", "C", "C", "C", "C", "C", "C", "C", "Si", "Si", "Si", "Si", "Si", "Si", "Si", "Si", "C", "C", "C", "C", "C", "C", "C", "C", "Si", "Si", "Si", "Si", "Si", "Si", "Si", "Si", "C", "C", "C", "C", "C", "C", "C", "C", "Si", "Si", "Si", "Si", "Si", "Si", "Si", "Si", "Si", "Si", "Si", "Si", "Si", "Lu", "Lu", "Lu", "Lu", "Lu", "Lu", "Lu", "Lu", "Lu", "Lu", "Si", "Si", "Si", "Si", "Si", "Si", "Si", "Si", "Si", "Si", "Lu", "Lu", "Lu", "Lu", "Lu", "Lu", "Lu", "Lu", "Lu", "Lu", "Si", "Si", "Si", "Si", "Si", "Si", "Si", "Si", "Si", "Si"], "cartesian_positions_angstrom": [[1.588, 1.58, -15.214], [-2.094, 2.829, -15.185], [-0.882, 6.497, -15.126], [2.825, 5.268, -15.11], [0.349, 10.22, -15.101], [5.273, 6.485, -12.918], [-2.163, 8.944, -12.915], [1.68, 7.754, -12.931], [0.312, 4.14, -12.873], [-3.271, 5.234, -12.832], [1.496, 1.584, -12.56], [-1.993, 2.769, -12.466], [-0.838, 6.648, -12.32], [0.338, 10.236, -12.183], [2.829, 5.192, -12.154], [-1.518, 10.762, -10.494], [-1.546, 4.618, -10.429], [4.136, 7.769, -10.341], [-4.251, 7.708, -10.302], [1.312, 4.66, -10.306], [-4.374, 4.594, -10.308], [-1.802, 7.621, -10.273], [1.698, 7.692, -10.226], [4.619, 6.151, -9.374], [-1.522, 9.251, -9.32], [1.553, 3.094, -9.267], [-4.598, 6.155, -9.264], [-1.572, 3.096, -9.255], [-1.542, 6.112, -9.208], [1.5, 6.142, -9.177], [1.561, 9.264, -9.182], [-0.004, 0.019, -8.23], [-0.016, 3.063, -8.2], [3.076, 6.137, -8.183], [3.089, 3.104, -8.178], [0.004, 9.259, -8.182], [-3.075, 6.136, -8.129], [-0.023, 6.157, -8.126], [-3.068, 3.094, -8.115], [-0.015, 10.8, -7.103], [-0.007, 1.535, -7.104], [-3.072, 7.708, -7.088], [3.096, 4.619, -7.075], [3.092, 7.68, -7.08], [-0.012, 7.717, -7.076], [-0.009, 4.599, -7.074], [-3.08, 4.621, -7.029], [1.536, 1.542, -6.004], [1.537, 4.613, -5.995], [1.538, 7.697, -5.994], [-1.534, 1.533, -5.991], [-1.532, 10.782, -5.988], [1.524, 10.783, -5.987], [-1.54, 7.707, -5.984], [-1.534, 4.614, -5.97], [-1.538, 3.072, -4.894], [-1.536, 6.163, -4.895], [-4.622, 6.164, -4.901], [1.539, 3.076, -4.904], [1.538, 6.156, -4.904], [1.536, 9.237, -4.902], [-1.538, 9.243, -4.896], [4.62, 6.158, -4.896], [0.0, 0.0, -3.81], [0.0, 3.079, -3.81], [-3.079, 3.079, -3.81], [-3.079, 6.157, -3.81], [3.079, 3.079, -3.81], [3.079, 6.157, -3.81], [0.0, 6.157, -3.81], [0.0, 9.236, -3.81], [0.0, 1.539, -2.721], [0.0, 4.618, -2.721], [-3.079, 4.618, -2.721], [-3.079, 7.696, -2.721], [3.079, 4.618, -2.721], [3.079, 7.696, -2.721], [0.0, 7.696, -2.721], [0.0, 10.775, -2.721], [1.539, 10.775, -1.633], [1.539, 1.539, -1.633], [4.618, 7.696, -1.633], [-1.539, 4.618, -1.633], [-1.539, 7.696, -1.633], [4.618, 4.618, -1.633], [1.539, 4.618, -1.633], [1.539, 7.696, -1.633], [-4.618, 6.157, -0.544], [1.539, 3.079, -0.544], [-1.539, 3.079, -0.544], [-1.539, 6.157, -0.544], [-1.539, 9.236, -0.544], [4.618, 6.157, -0.544], [1.539, 6.157, -0.544], [1.539, 9.236, -0.544], [-3.079, 3.079, 0.544], [-3.079, 6.157, 0.544], [0.0, 0.0, 0.544], [0.0, 3.079, 0.544], [0.0, 6.157, 0.544], [0.0, 9.236, 0.544], [3.079, 3.079, 0.544], [3.079, 6.157, 0.544], [-3.079, 4.618, 1.633], [-3.079, 7.696, 1.633], [0.0, 1.539, 1.633], [0.0, 4.618, 1.633], [0.0, 7.696, 1.633], [0.0, 10.775, 1.633], [3.079, 4.618, 1.633], [3.079, 7.696, 1.633], [4.618, 7.696, 2.721], [-1.539, 4.618, 2.721], [-4.618, 4.618, 2.721], [1.539, 1.539, 2.721], [1.539, 4.618, 2.721], [1.539, 7.696, 2.721], [-1.539, 7.696, 2.721], [4.618, 4.618, 2.721], [-1.539, 3.079, 3.81], [-1.539, 6.157, 3.81], [-4.618, 6.157, 3.81], [1.539, 3.079, 3.81], [1.539, 6.157, 3.81], [1.539, 9.236, 3.81], [-1.539, 9.236, 3.81], [4.618, 6.157, 3.81], [-0.0, -0.0, 4.902], [0.006, 3.08, 4.895], [-3.082, 3.074, 4.884], [-3.075, 6.171, 4.896], [3.083, 3.071, 4.898], [3.074, 6.158, 4.902], [0.001, 6.16, 4.91], [-0.005, 9.23, 4.901], [-3.078, 4.62, 5.94], [0.017, 1.55, 5.984], [3.057, 7.702, 5.981], [-0.017, 10.76, 5.987], [3.076, 4.599, 5.984], [0.009, 4.613, 5.997], [-0.006, 7.7, 6.012], [-3.056, 7.711, 6.012], [1.553, 10.763, 7.023], [-1.543, 1.561, 7.032], [-1.564, 4.614, 7.037], [-4.599, 7.692, 7.089], [1.561, 4.606, 7.087], [4.596, 4.618, 7.088], [1.523, 7.709, 7.107], [-1.521, 7.7, 7.138], [-4.592, 6.135, 8.087], [4.6, 6.193, 8.08], [-1.59, 3.081, 8.111], [1.556, 9.265, 8.159], [-1.544, 6.137, 8.173], [1.553, 6.14, 8.177], [1.547, 3.06, 8.23], [-1.547, 9.234, 8.284], [-0.01, 12.15, 9.129], [-0.088, 3.338, 9.182], [-3.107, 5.918, 9.214], [3.124, 6.377, 9.21], [0.009, 5.79, 9.212], [0.076, 9.718, 9.245], [3.075, 9.232, 9.338], [-3.096, 9.212, 9.396], [3.662, 4.862, 11.06], [-3.639, 7.354, 11.081], [-1.052, 2.385, 11.216], [1.231, 9.666, 11.365], [0.043, 6.19, 11.467], [-2.451, 4.804, 11.737], [2.59, 7.371, 11.774], [1.263, 3.693, 11.832], [0.054, 12.163, 11.831], [-1.229, 8.576, 11.822], [-3.643, 7.343, 14.014], [3.72, 4.859, 14.027], [-1.178, 2.413, 14.018], [1.265, 9.797, 14.076], [0.038, 6.103, 14.114], [-1.215, 8.571, 14.759], [0.037, 12.269, 14.743], [2.52, 7.318, 14.75], [1.286, 3.636, 14.75], [-2.427, 4.882, 14.745], [-1.825, 6.718, 16.336], [-0.588, 10.412, 16.332], [1.909, 5.487, 16.344], [0.658, 1.791, 16.313], [3.126, 9.181, 16.319], [-3.042, 9.177, 17.038], [4.354, 6.718, 17.017], [0.658, 7.956, 17.026], [-0.573, 4.251, 17.028], [-4.272, 5.493, 17.018], [-1.806, 6.712, 19.245], [-0.578, 10.41, 19.217], [1.886, 5.488, 19.241], [0.662, 1.791, 19.217], [3.121, 9.182, 19.227], [-3.039, 9.18, 19.937], [4.349, 6.721, 19.905], [0.644, 7.961, 19.924], [-0.567, 4.246, 19.931], [-4.261, 5.478, 19.918], [-3.651, 7.33, 21.502], [3.734, 4.869, 21.495], [0.036, 6.101, 21.517], [-1.178, 2.417, 21.499], [1.266, 9.787, 21.504]]}}], "notes_on_the_results": {"notes": ["the search could add or remove atoms at the chemical potentials given, as if from a reservoir, and the interface energy includes what that gained; had the two crystals been their only source, with pure elements left over, the same cells would give 2.31 J/m², or less if those elements reacted in turn"]}, "run_times": ["structure search with the learned potential PET-MAD, 3 runs (146 to 223 atoms): 1,016 to 1,338 s each on 16 vCPUs (AMD EPYC).", "r²SCAN relaxation in our DFT code, 3 runs (146 to 223 atoms): 125 to 318 s each on 16 vCPUs (AMD EPYC).", "r²SCAN single point in our DFT code, 3 runs (146 to 223 atoms): 426 to 1,771 s each on 16 vCPUs (AMD EPYC, Intel Xeon)."]}